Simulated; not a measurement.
{"formula": "ScAuIn2", "space_group": "P4/mmm", "property": "Bader charges", "method": {"name": "r²SCAN, with Bader's analysis of the density", "program": "our DFT code", "known_error": "In our tests on over 100 crystals, our DFT code's and VASP's mean charges of an element differed by 0.01 e in the median, and by about 0.3 e at most, in perchlorates, where our DFT code's match a calculation with all the electrons."}, "notes": ["A Bader charge is not an oxidation state: in a salt it's usually smaller, and in an alloy it also counts how the atoms share the space.", "Our own script averages the atoms' charges, and gives any maximum of the density on a bond between two like atoms of a non-metal or metalloid to those atoms.", "Electrons between the atoms, as in an electride, count as an atom's unless the density has a maximum there.", "The values leave out spin–orbit coupling."], "values": {"mean_charges_e": {"Sc": 1.48, "Au": -1.23, "In": -0.13}, "mean_basin_volumes_Å3": {"Sc": 12.0, "Au": 26.3, "In": 22.1}}, "structure": {"cell": {"a": 4.362, "c": 4.339}, "sites": [["Sc", "1a", 0, 0, 0], ["Au", "1c", 0.5, 0.5, 0], ["In", "2e", 0, 0.5, 0.5]], "relaxed_in": "r²SCAN", "starting_structure": "a calculated one from the Alexandria database"}, "ground_state": {"method": "r²SCAN", "program": "our DFT code", "energy_above_hull_meV_per_atom": 66, "magnetic_order": "none"}, "run_times": {"this_property": ["Our DFT code, r²SCAN single point with Bader charges (4 atoms, 2,592 k-points): 47 s on 4 vCPUs (Intel Xeon)."]}}